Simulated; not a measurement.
{"material": "amorphous Sr₀.₇Al₀.₃O₁.₁₅ on 4H-SiC", "family": "amorphous insulators on GaN and silicon carbide", "design": {"channel": "4H-SiC", "host": "Sr", "guest": "Al", "share": 0.3, "nitrogen": 0}, "what": "one periodic stack of amorphous Sr₀.₇Al₀.₃O₁.₁₅ and 4H-SiC(0001), with two interfaces", "formula": "Al14Sr33C120H24O66Si120", "method": "Quenched from the melt with the learned potential PET-MAD, and partly relaxed in r²SCAN with the channel's inner planes held. The barriers use this stack's line-up, HSE06 edges for the channel, and dielectric-dependent PBE0 edges for the vibrating glass. The channel is two mirrored halves, whose backs are capped with hydrogen and face each other across a gap.", "check_against_measurements": {"summary": "Barriers for holes were compared with 18 photoemission values from three groups, mostly of simple oxides on GaN. A change of insulator within one group's values was 0.63 eV off, against 1.03 eV for predicting no change, but among the metal oxides alone it was hardly better than predicting no change. Barriers for electrons failed the same check (1.6 eV off, no better than no change), and oxynitrides, the interface's own dipole and the other properties are unchecked.", "properties": {"barrier for holes": {"bar": "missed, with an error in a change of 0.63 eV, where 0.5 was allowed and predicting no change gives 1.03", "least_change_taken_as_resolved": "0.65 eV"}}, "failed": {"barrier for electrons": "an error in a change of 1.63 eV, against a bar of 0.50 and 1.60 for predicting no change"}}, "known_limit": "Against 12 measured cases on GaN and SiC, ten of this method's conduction edges were within about 0.8 eV, as often high as low. MgO's was about 3 eV too low, and that of an oxide of Al and Ti 1.5 eV too high. So a change in the barrier for electrons between insulators was no better than predicting none.", "caveats": ["By our own rule, a cell is partly crystallised if its cations' strongest Bragg peak is over half a perfect crystal's. Glassy ones have 0.15 to 0.4 of it, and some lie between.", "The hybrid's gaps of these glasses can miss those of real films by about 2 eV either way. Silica's is 9.9 eV against a measured 8.9 (Afanas'ev and Stesmans, 2000), and MgO's barriers on GaN are 2.3 eV for holes and 0.1 for electrons, against a measured 1.2 and 2.8 (Supardan and colleagues, 2019)."], "quench_ps": 13.8, "partly_crystallised": false, "strongest_bragg_peak_of_the_cations": 0.386, "barriers_ev": {"electrons": -0.223, "holes": 2.368}, "r2scan_gap_at_one_k_point_ev": 0.669, "largest_force_left_ev_angstrom": 0.063, "structure_from_learned_potential": {"lattice_angstrom": [[9.228, 5.328, 0.0], [-9.228, 5.328, 0.0], [0.0, 0.0, 49.305]], "sites_fractional": [["Si", 0.0001, 0.4982, 0.5574], ["Si", 0.1567, 0.8256, 0.5574], ["Si", 0.9988, 0.9973, 0.5539], ["Si", 0.1669, 0.3358, 0.5536], ["Si", 0.3287, 0.6683, 0.5552], ["Si", 0.3349, 0.1667, 0.5548], ["Si", 0.4982, 0.5066, 0.5568], ["Si", 0.664, 0.8357, 0.5556], ["Si", 0.499, 0.0017, 0.5577], ["Si", 0.6688, 0.3364, 0.5588], ["Si", 0.8285, 0.6708, 0.5573], ["Si", 0.8384, 0.1669, 0.5579], ["C", 0.1632, 0.665, 0.5431], ["C", 0.3296, 0.9971, 0.5441], ["C", 0.1675, 0.1672, 0.5423], ["C", 0.3331, 0.503, 0.5426], ["C", 0.4976, 0.8352, 0.5433], ["C", 0.5013, 0.3377, 0.5448], ["C", 0.6629, 0.6682, 0.5431], ["C", 0.8321, 0.9991, 0.5431], ["C", 0.6683, 0.1688, 0.5449], ["C", 0.8332, 0.5026, 0.5449], ["C", 0.9965, 0.8311, 0.5426], ["C", 0.9995, 0.3334, 0.5429], ["Si", 0.1657, 0.6663, 0.505], ["Si", 0.3325, 0.999, 0.5053], ["Si", 0.1668, 0.1665, 0.5042], ["Si", 0.3337, 0.5009, 0.5045], ["Si", 0.4996, 0.834, 0.505], ["Si", 0.5009, 0.3346, 0.5054], ["Si", 0.666, 0.6668, 0.5049], ["Si", 0.8326, 0.9997, 0.5048], ["Si", 0.6672, 0.1674, 0.5059], ["Si", 0.8333, 0.5003, 0.5059], ["Si", 0.9993, 0.8323, 0.5047], ["Si", 0.9992, 0.3334, 0.5048], ["C", 0.1667, 0.5, 0.4921], ["C", 0.3333, 0.8333, 0.4921], ["C", 0.1667, 1.0, 0.4921], ["C", 0.3333, 0.3333, 0.4921], ["C", 0.5, 0.6667, 0.4921], ["C", 0.5, 0.1667, 0.4921], ["C", 0.6667, 0.5, 0.4921], ["C", 0.8333, 0.8333, 0.4921], ["C", 0.6667, 1.0, 0.4921], ["C", 0.8333, 0.3333, 0.4921], ["C", 0.0, 0.6667, 0.4921], ["C", 0.0, 0.1667, 0.4921], ["Si", 0.1667, 0.5, 0.4537], ["Si", 0.3333, 0.8333, 0.4537], ["Si", 0.1667, 1.0, 0.4537], ["Si", 0.3333, 0.3333, 0.4537], ["Si", 0.5, 0.6667, 0.4537], ["Si", 0.5, 0.1667, 0.4537], ["Si", 0.6667, 0.5, 0.4537], ["Si", 0.8333, 0.8333, 0.4537], ["Si", 0.6667, 1.0, 0.4537], ["Si", 0.8333, 0.3333, 0.4537], ["Si", 0.0, 0.6667, 0.4537], ["Si", 0.0, 0.1667, 0.4537], ["C", 0.1667, 0.6667, 0.4409], ["C", 0.3333, 0.0, 0.4409], ["C", 0.1667, 0.1667, 0.4409], ["C", 0.3333, 0.5, 0.4409], ["C", 0.5, 0.8333, 0.4409], ["C", 0.5, 0.3333, 0.4409], ["C", 0.6667, 0.6667, 0.4409], ["C", 0.8333, 0.0, 0.4409], ["C", 0.6667, 0.1667, 0.4409], ["C", 0.8333, 0.5, 0.4409], ["C", 0.0, 0.8333, 0.4409], ["C", 0.0, 0.3333, 0.4409], ["Si", 0.1667, 0.6667, 0.4026], ["Si", 0.3333, 0.0, 0.4026], ["Si", 0.1667, 0.1667, 0.4026], ["Si", 0.3333, 0.5, 0.4026], ["Si", 0.5, 0.8333, 0.4026], ["Si", 0.5, 0.3333, 0.4026], ["Si", 0.6667, 0.6667, 0.4026], ["Si", 0.8333, 0.0, 0.4026], ["Si", 0.6667, 0.1667, 0.4026], ["Si", 0.8333, 0.5, 0.4026], ["Si", 0.0, 0.8333, 0.4026], ["Si", 0.0, 0.3333, 0.4026], ["C", 1.0, 0.5, 0.39], ["C", 0.1667, 0.8333, 0.39], ["C", 0.0, 0.0, 0.39], ["C", 0.1667, 0.3333, 0.39], ["C", 0.3333, 0.6667, 0.39], ["C", 0.3333, 0.1667, 0.39], ["C", 0.5, 0.5, 0.39], ["C", 0.6667, 0.8333, 0.39], ["C", 0.5, 1.0, 0.39], ["C", 0.6667, 0.3333, 0.39], ["C", 0.8333, 0.6667, 0.39], ["C", 0.8333, 0.1667, 0.39], ["Si", 1.0, 0.5, 0.3515], ["Si", 0.1667, 0.8333, 0.3515], ["Si", 0.0, 0.0, 0.3515], ["Si", 0.1667, 0.3333, 0.3515], ["Si", 0.3333, 0.6667, 0.3515], ["Si", 0.3333, 0.1667, 0.3515], ["Si", 0.5, 0.5, 0.3515], ["Si", 0.6667, 0.8333, 0.3515], ["Si", 0.5, 1.0, 0.3515], ["Si", 0.6667, 0.3333, 0.3515], ["Si", 0.8333, 0.6667, 0.3515], ["Si", 0.8333, 0.1667, 0.3515], ["C", 0.1667, 0.6667, 0.3388], ["C", 0.3333, 0.0, 0.3388], ["C", 0.1667, 0.1667, 0.3388], ["C", 0.3333, 0.5, 0.3388], ["C", 0.5, 0.8333, 0.3388], ["C", 0.5, 0.3333, 0.3388], ["C", 0.6667, 0.6667, 0.3388], ["C", 0.8333, 0.0, 0.3388], ["C", 0.6667, 0.1667, 0.3388], ["C", 0.8333, 0.5, 0.3388], ["C", 0.0, 0.8333, 0.3388], ["C", 0.0, 0.3333, 0.3388], ["H", 0.1667, 0.6667, 0.3171], ["H", 0.3333, 0.0, 0.3171], ["H", 0.1667, 0.1667, 0.3171], ["H", 0.3333, 0.5, 0.3171], ["H", 0.5, 0.8333, 0.3171], ["H", 0.5, 0.3333, 0.3171], ["H", 0.6667, 0.6667, 0.3171], ["H", 0.8333, 0.0, 0.3171], ["H", 0.6667, 0.1667, 0.3171], ["H", 0.8333, 0.5, 0.3171], ["H", 0.0, 0.8333, 0.3171], ["H", 0.0, 0.3333, 0.3171], ["Si", 0.9953, 0.5054, 0.9983], ["Si", 0.1688, 0.8381, 0.9999], ["Si", 0.0014, 0.0007, 0.9995], ["Si", 0.1679, 0.3372, 0.007], ["Si", 0.3315, 0.6731, 0.9984], ["Si", 0.3363, 0.1693, 0.0015], ["Si", 0.5023, 0.4983, 0.0002], ["Si", 0.6625, 0.8303, 0.9996], ["Si", 0.5052, 0.0076, 0.9981], ["Si", 0.6691, 0.3374, 0.0012], ["Si", 0.8331, 0.6731, 0.0012], ["Si", 0.8348, 0.1625, 0.9981], ["C", 0.1639, 0.6681, 0.0118], ["C", 0.336, 0.0025, 0.013], ["C", 0.1664, 0.1686, 0.0131], ["C", 0.3353, 0.505, 0.0122], ["C", 0.4988, 0.8368, 0.0121], ["C", 0.5008, 0.3332, 0.0138], ["C", 0.6644, 0.6666, 0.0135], ["C", 0.8343, 0.9985, 0.0121], ["C", 0.6723, 0.1702, 0.0121], ["C", 0.8338, 0.5046, 0.0137], ["C", 0.0027, 0.838, 0.0131], ["C", 0.9991, 0.3366, 0.0111], ["Si", 0.166, 0.6674, 0.0505], ["Si", 0.3345, 0.0001, 0.051], ["Si", 0.1663, 0.1661, 0.0519], ["Si", 0.3345, 0.5019, 0.0515], ["Si", 0.4996, 0.8344, 0.0504], ["Si", 0.5008, 0.3333, 0.0515], ["Si", 0.6663, 0.6666, 0.0512], ["Si", 0.8329, 0.9991, 0.0506], ["Si", 0.6673, 0.1664, 0.0506], ["Si", 0.8337, 0.5011, 0.0513], ["Si", 0.0003, 0.834, 0.0511], ["Si", 0.9988, 0.334, 0.0511], ["C", 0.1667, 0.5, 0.0637], ["C", 0.3333, 0.8333, 0.0637], ["C", 0.1667, 1.0, 0.0637], ["C", 0.3333, 0.3333, 0.0637], ["C", 0.5, 0.6667, 0.0637], ["C", 0.5, 0.1667, 0.0637], ["C", 0.6667, 0.5, 0.0637], ["C", 0.8333, 0.8333, 0.0637], ["C", 0.6667, 1.0, 0.0637], ["C", 0.8333, 0.3333, 0.0637], ["C", 0.0, 0.6667, 0.0637], ["C", 0.0, 0.1667, 0.0637], ["Si", 0.1667, 0.5, 0.1021], ["Si", 0.3333, 0.8333, 0.1021], ["Si", 0.1667, 1.0, 0.1021], ["Si", 0.3333, 0.3333, 0.1021], ["Si", 0.5, 0.6667, 0.1021], ["Si", 0.5, 0.1667, 0.1021], ["Si", 0.6667, 0.5, 0.1021], ["Si", 0.8333, 0.8333, 0.1021], ["Si", 0.6667, 1.0, 0.1021], ["Si", 0.8333, 0.3333, 0.1021], ["Si", 0.0, 0.6667, 0.1021], ["Si", 0.0, 0.1667, 0.1021], ["C", 0.1667, 0.6667, 0.1149], ["C", 0.3333, 0.0, 0.1149], ["C", 0.1667, 0.1667, 0.1149], ["C", 0.3333, 0.5, 0.1149], ["C", 0.5, 0.8333, 0.1149], ["C", 0.5, 0.3333, 0.1149], ["C", 0.6667, 0.6667, 0.1149], ["C", 0.8333, 0.0, 0.1149], ["C", 0.6667, 0.1667, 0.1149], ["C", 0.8333, 0.5, 0.1149], ["C", 0.0, 0.8333, 0.1149], ["C", 0.0, 0.3333, 0.1149], ["Si", 0.1667, 0.6667, 0.1532], ["Si", 0.3333, 0.0, 0.1532], ["Si", 0.1667, 0.1667, 0.1532], ["Si", 0.3333, 0.5, 0.1532], ["Si", 0.5, 0.8333, 0.1532], ["Si", 0.5, 0.3333, 0.1532], ["Si", 0.6667, 0.6667, 0.1532], ["Si", 0.8333, 0.0, 0.1532], ["Si", 0.6667, 0.1667, 0.1532], ["Si", 0.8333, 0.5, 0.1532], ["Si", 0.0, 0.8333, 0.1532], ["Si", 0.0, 0.3333, 0.1532], ["C", 1.0, 0.5, 0.1659], ["C", 0.1667, 0.8333, 0.1659], ["C", 0.0, 0.0, 0.1659], ["C", 0.1667, 0.3333, 0.1659], ["C", 0.3333, 0.6667, 0.1659], ["C", 0.3333, 0.1667, 0.1659], ["C", 0.5, 0.5, 0.1659], ["C", 0.6667, 0.8333, 0.1659], ["C", 0.5, 1.0, 0.1659], ["C", 0.6667, 0.3333, 0.1659], ["C", 0.8333, 0.6667, 0.1659], ["C", 0.8333, 0.1667, 0.1659], ["Si", 1.0, 0.5, 0.2043], ["Si", 0.1667, 0.8333, 0.2043], ["Si", 0.0, 0.0, 0.2043], ["Si", 0.1667, 0.3333, 0.2043], ["Si", 0.3333, 0.6667, 0.2043], ["Si", 0.3333, 0.1667, 0.2043], ["Si", 0.5, 0.5, 0.2043], ["Si", 0.6667, 0.8333, 0.2043], ["Si", 0.5, 1.0, 0.2043], ["Si", 0.6667, 0.3333, 0.2043], ["Si", 0.8333, 0.6667, 0.2043], ["Si", 0.8333, 0.1667, 0.2043], ["C", 0.1667, 0.6667, 0.2171], ["C", 0.3333, 0.0, 0.2171], ["C", 0.1667, 0.1667, 0.2171], ["C", 0.3333, 0.5, 0.2171], ["C", 0.5, 0.8333, 0.2171], ["C", 0.5, 0.3333, 0.2171], ["C", 0.6667, 0.6667, 0.2171], ["C", 0.8333, 0.0, 0.2171], ["C", 0.6667, 0.1667, 0.2171], ["C", 0.8333, 0.5, 0.2171], ["C", 0.0, 0.8333, 0.2171], ["C", 0.0, 0.3333, 0.2171], ["H", 0.1667, 0.6667, 0.2388], ["H", 0.3333, 0.0, 0.2388], ["H", 0.1667, 0.1667, 0.2388], ["H", 0.3333, 0.5, 0.2388], ["H", 0.5, 0.8333, 0.2388], ["H", 0.5, 0.3333, 0.2388], ["H", 0.6667, 0.6667, 0.2388], ["H", 0.8333, 0.0, 0.2388], ["H", 0.6667, 0.1667, 0.2388], ["H", 0.8333, 0.5, 0.2388], ["H", 0.0, 0.8333, 0.2388], ["H", 0.0, 0.3333, 0.2388], ["Al", 0.3068, 0.396, 0.7697], ["O", 0.8161, 0.6861, 0.5896], ["Sr", 0.3047, 0.7586, 0.8315], ["O", 0.0165, 0.0082, 0.5872], ["O", 0.5807, 0.8398, 0.9079], ["Al", 0.2105, 0.2164, 0.6663], ["Sr", 0.7541, 0.2433, 0.9334], ["O", 0.1757, 0.8574, 0.9667], ["O", 0.5594, 0.8531, 0.8499], ["O", 0.0207, 0.9851, 0.8092], ["O", 0.2839, 0.5333, 0.8527], ["O", 0.7576, 0.4839, 0.9201], ["Sr", 0.1422, 0.3399, 0.8831], ["O", 0.2505, 0.0305, 0.9187], ["O", 0.413, 0.3598, 0.8383], ["Sr", 0.5221, 0.6013, 0.8688], ["Sr", 0.8439, 0.2604, 0.757], ["O", 0.3896, 0.0192, 0.8335], ["O", 0.8447, 0.1083, 0.7212], ["O", 0.1447, 0.3323, 0.6768], ["O", 0.7569, 0.3234, 0.847], ["O", 0.7217, 0.9762, 0.6522], ["Sr", 0.8207, 0.9546, 0.9361], ["Sr", 0.9877, 0.4127, 0.8182], ["O", 0.6043, 0.1107, 0.8899], ["Sr", 0.8843, 0.5664, 0.6194], ["O", 0.8573, 0.1622, 0.5901], ["Sr", 0.6072, 0.6554, 0.7547], ["O", 0.7436, 0.5167, 0.7627], ["O", 0.6455, 0.6317, 0.7105], ["O", 0.5279, 0.8068, 0.6926], ["Al", 0.183, 0.0123, 0.9513], ["Sr", 0.7001, 0.4673, 0.6886], ["Sr", 0.3874, 0.1034, 0.6973], ["O", 0.3154, 0.5101, 0.797], ["Al", 0.7825, 0.2256, 0.8726], ["O", 0.2349, 0.8585, 0.782], ["Sr", 0.4084, 0.1555, 0.8686], ["O", 0.111, 0.2675, 0.8312], ["O", 0.0092, 0.4909, 0.5902], ["Al", 0.8203, 0.5261, 0.9529], ["O", 0.4936, 0.0019, 0.5905], ["Al", 0.9166, 0.5767, 0.7469], ["O", 0.32, 0.1645, 0.9687], ["O", 0.3234, 0.6748, 0.9659], ["Al", 0.2902, 0.4171, 0.828], ["O", 0.835, 0.6779, 0.9682], ["O", 0.6669, 0.3423, 0.5922], ["Al", 0.59, 0.3341, 0.7566], ["Al", 0.1963, 0.8976, 0.7487], ["Al", 0.6189, 0.9525, 0.8799], ["O", 0.1768, 0.1698, 0.6326], ["Sr", 0.3051, 0.1099, 0.7953], ["O", 0.2512, 0.0786, 0.7454], ["Sr", 0.8091, 0.9042, 0.8371], ["O", 0.8573, 0.1402, 0.8008], ["O", 0.848, 0.1536, 0.9656], ["O", 0.2844, 0.8532, 0.7235], ["O", 0.3161, 0.4784, 0.739], ["O", 0.4935, 0.4814, 0.9681], ["Al", 0.5323, 0.8673, 0.6593], ["O", 0.6123, 0.2297, 0.7821], ["Sr", 0.5618, 0.9693, 0.7276], ["Sr", 0.1629, 0.4719, 0.6204], ["Sr", 0.8979, 0.2865, 0.6847], ["O", 0.4065, 0.317, 0.6705], ["Sr", 0.9934, 0.7477, 0.801], ["O", 0.5149, 0.0269, 0.9655], ["Sr", 0.6927, 0.1518, 0.621], ["O", 0.4439, 0.9704, 0.6574], ["O", 0.3247, 0.1695, 0.5891], ["O", 0.1346, 0.8036, 0.5898], ["Sr", 0.7866, 0.8654, 0.6901], ["O", 0.4593, 0.3723, 0.7725], ["O", 0.0243, 0.0053, 0.9659], ["O", 0.1412, 0.055, 0.6863], ["O", 0.0055, 0.7696, 0.7447], ["O", 0.4634, 0.6978, 0.6387], ["O", 0.5369, 0.8395, 0.768], ["Sr", 0.4964, 0.3566, 0.6212], ["Sr", 0.4707, 0.6299, 0.9374], ["Sr", 0.4751, 0.317, 0.9334], ["O", 0.1772, 0.3284, 0.5872], ["Sr", 0.3578, 0.87, 0.9335], ["O", 0.6563, 0.8182, 0.9672], ["Sr", 0.8864, 0.5668, 0.8746], ["O", 0.9213, 0.3475, 0.8938], ["O", 0.6769, 0.3572, 0.9681], ["Sr", 0.2721, 0.6668, 0.7585], ["Sr", 0.6403, 0.4262, 0.8161], ["O", 0.1381, 0.2394, 0.775], ["O", 0.492, 0.5285, 0.591], ["O", 0.7828, 0.3637, 0.6526], ["O", 0.5994, 0.2598, 0.7256], ["Al", 0.0258, 0.1487, 0.8026], ["Sr", 0.1058, 0.1719, 0.7261], ["O", 0.3783, 0.4282, 0.905], ["Sr", 0.4036, 0.545, 0.6913], ["O", 0.9665, 0.5027, 0.9655], ["Al", 0.492, 0.6896, 0.6036], ["O", 0.6496, 0.83, 0.5894], ["Sr", 0.5894, 0.0235, 0.8048], ["O", 0.0513, 0.6411, 0.8377], ["O", 0.8103, 0.0702, 0.8733], ["O", 0.9982, 0.5201, 0.7726], ["O", 0.8763, 0.7241, 0.6596], ["Al", 0.1619, 0.1672, 0.5983], ["O", 0.7495, 0.6546, 0.8446], ["Sr", 0.8455, 0.8808, 0.6215], ["Sr", 0.0612, 0.7678, 0.6924], ["Sr", 0.3017, 0.9613, 0.6186], ["O", 0.3311, 0.6631, 0.5889], ["O", 0.9227, 0.5073, 0.715]]}, "structure_after_r2scan": {"lattice_angstrom": [[9.228, 5.328, 0.0], [-9.228, 5.328, 0.0], [0.0, 0.0, 49.305]], "sites_fractional": [["Si", 0.0015, 0.4977, 0.556], ["Si", 0.158, 0.8257, 0.557], ["Si", 0.9977, 0.9957, 0.5539], ["Si", 0.1669, 0.3333, 0.5532], ["Si", 0.3287, 0.6663, 0.5552], ["Si", 0.3331, 0.1634, 0.5548], ["Si", 0.4983, 0.5041, 0.5556], ["Si", 0.6642, 0.8335, 0.5554], ["Si", 0.4997, 0.0001, 0.5572], ["Si", 0.6684, 0.3333, 0.5587], ["Si", 0.8288, 0.6677, 0.5566], ["Si", 0.8387, 0.1665, 0.5573], ["C", 0.1646, 0.6653, 0.5428], ["C", 0.3305, 0.9961, 0.5439], ["C", 0.1666, 0.1647, 0.5421], ["C", 0.3324, 0.5011, 0.5424], ["C", 0.4977, 0.8333, 0.5433], ["C", 0.5004, 0.3346, 0.5448], ["C", 0.6639, 0.6669, 0.5427], ["C", 0.8317, 0.9979, 0.5431], ["C", 0.6684, 0.1673, 0.5447], ["C", 0.8327, 0.5, 0.5446], ["C", 0.9966, 0.8302, 0.5426], ["C", 0.0002, 0.3321, 0.5424], ["Si", 0.1663, 0.6666, 0.5049], ["Si", 0.3326, 0.9988, 0.5053], ["Si", 0.1666, 0.1659, 0.5042], ["Si", 0.3333, 0.5007, 0.5044], ["Si", 0.4995, 0.8336, 0.505], ["Si", 0.5007, 0.3338, 0.5054], ["Si", 0.6663, 0.6667, 0.5047], ["Si", 0.8324, 0.9993, 0.5048], ["Si", 0.6673, 0.1671, 0.5058], ["Si", 0.8331, 0.4997, 0.5057], ["Si", 0.9993, 0.8322, 0.5048], ["Si", 0.9995, 0.3331, 0.5046], ["C", 0.1667, 0.5, 0.4921], ["C", 0.3333, 0.8333, 0.4921], ["C", 0.1667, 1.0, 0.4921], ["C", 0.3333, 0.3333, 0.4921], ["C", 0.5, 0.6667, 0.4921], ["C", 0.5, 0.1667, 0.4921], ["C", 0.6667, 0.5, 0.4921], ["C", 0.8333, 0.8333, 0.4921], ["C", 0.6667, 1.0, 0.4921], ["C", 0.8333, 0.3333, 0.4921], ["C", 0.0, 0.6667, 0.4921], ["C", 0.0, 0.1667, 0.4921], ["Si", 0.1667, 0.5, 0.4537], ["Si", 0.3333, 0.8333, 0.4537], ["Si", 0.1667, 1.0, 0.4537], ["Si", 0.3333, 0.3333, 0.4537], ["Si", 0.5, 0.6667, 0.4537], ["Si", 0.5, 0.1667, 0.4537], ["Si", 0.6667, 0.5, 0.4537], ["Si", 0.8333, 0.8333, 0.4537], ["Si", 0.6667, 1.0, 0.4537], ["Si", 0.8333, 0.3333, 0.4537], ["Si", 0.0, 0.6667, 0.4537], ["Si", 0.0, 0.1667, 0.4537], ["C", 0.1667, 0.6667, 0.4409], ["C", 0.3333, 0.0, 0.4409], ["C", 0.1667, 0.1667, 0.4409], ["C", 0.3333, 0.5, 0.4409], ["C", 0.5, 0.8333, 0.4409], ["C", 0.5, 0.3333, 0.4409], ["C", 0.6667, 0.6667, 0.4409], ["C", 0.8333, 0.0, 0.4409], ["C", 0.6667, 0.1667, 0.4409], ["C", 0.8333, 0.5, 0.4409], ["C", 0.0, 0.8333, 0.4409], ["C", 0.0, 0.3333, 0.4409], ["Si", 0.1667, 0.6667, 0.4026], ["Si", 0.3333, 0.0, 0.4026], ["Si", 0.1667, 0.1667, 0.4026], ["Si", 0.3333, 0.5, 0.4026], ["Si", 0.5, 0.8333, 0.4026], ["Si", 0.5, 0.3333, 0.4026], ["Si", 0.6667, 0.6667, 0.4026], ["Si", 0.8333, 0.0, 0.4026], ["Si", 0.6667, 0.1667, 0.4026], ["Si", 0.8333, 0.5, 0.4026], ["Si", 0.0, 0.8333, 0.4026], ["Si", 0.0, 0.3333, 0.4026], ["C", 1.0, 0.5, 0.39], ["C", 0.1667, 0.8333, 0.39], ["C", 0.0, 0.0, 0.39], ["C", 0.1667, 0.3333, 0.39], ["C", 0.3333, 0.6667, 0.39], ["C", 0.3333, 0.1667, 0.39], ["C", 0.5, 0.5, 0.39], ["C", 0.6667, 0.8333, 0.39], ["C", 0.5, 1.0, 0.39], ["C", 0.6667, 0.3333, 0.39], ["C", 0.8333, 0.6667, 0.39], ["C", 0.8333, 0.1667, 0.39], ["Si", 1.0, 0.5, 0.3515], ["Si", 0.1667, 0.8333, 0.3515], ["Si", 0.0, 0.0, 0.3515], ["Si", 0.1667, 0.3333, 0.3515], ["Si", 0.3333, 0.6667, 0.3515], ["Si", 0.3333, 0.1667, 0.3515], ["Si", 0.5, 0.5, 0.3515], ["Si", 0.6667, 0.8333, 0.3515], ["Si", 0.5, 1.0, 0.3515], ["Si", 0.6667, 0.3333, 0.3515], ["Si", 0.8333, 0.6667, 0.3515], ["Si", 0.8333, 0.1667, 0.3515], ["C", 0.1667, 0.6667, 0.3388], ["C", 0.3333, 0.0, 0.3388], ["C", 0.1667, 0.1667, 0.3388], ["C", 0.3333, 0.5, 0.3388], ["C", 0.5, 0.8333, 0.3388], ["C", 0.5, 0.3333, 0.3388], ["C", 0.6667, 0.6667, 0.3388], ["C", 0.8333, 0.0, 0.3388], ["C", 0.6667, 0.1667, 0.3388], ["C", 0.8333, 0.5, 0.3388], ["C", 0.0, 0.8333, 0.3388], ["C", 0.0, 0.3333, 0.3388], ["H", 0.1667, 0.6667, 0.3171], ["H", 0.3333, 0.0, 0.3171], ["H", 0.1667, 0.1667, 0.3171], ["H", 0.3333, 0.5, 0.3171], ["H", 0.5, 0.8333, 0.3171], ["H", 0.5, 0.3333, 0.3171], ["H", 0.6667, 0.6667, 0.3171], ["H", 0.8333, 0.0, 0.3171], ["H", 0.6667, 0.1667, 0.3171], ["H", 0.8333, 0.5, 0.3171], ["H", 0.0, 0.8333, 0.3171], ["H", 0.0, 0.3333, 0.3171], ["Si", 0.9964, 0.5033, 0.9982], ["Si", 0.1688, 0.8358, 0.9999], ["Si", 0.0023, 0.9995, 0.9995], ["Si", 0.1682, 0.336, 0.0068], ["Si", 0.3312, 0.6709, 0.9984], ["Si", 0.3362, 0.1681, 0.0016], ["Si", 0.5025, 0.4961, 1.0], ["Si", 0.6611, 0.8283, 0.9994], ["Si", 0.5054, 0.0064, 0.9981], ["Si", 0.6696, 0.3356, 0.0008], ["Si", 0.8332, 0.6712, 0.0004], ["Si", 0.8361, 0.1611, 0.9981], ["C", 0.1643, 0.6665, 0.0117], ["C", 0.3359, 0.0011, 0.0129], ["C", 0.1666, 0.1676, 0.0132], ["C", 0.3359, 0.5036, 0.012], ["C", 0.4985, 0.8355, 0.012], ["C", 0.5016, 0.3317, 0.0136], ["C", 0.6651, 0.6654, 0.013], ["C", 0.8339, 0.9962, 0.0118], ["C", 0.6728, 0.1691, 0.0119], ["C", 0.8341, 0.5035, 0.0132], ["C", 0.0023, 0.8356, 0.0127], ["C", 0.9995, 0.3351, 0.0112], ["Si", 0.166, 0.6671, 0.0505], ["Si", 0.3346, 0.9998, 0.0509], ["Si", 0.1662, 0.166, 0.052], ["Si", 0.3344, 0.5015, 0.0514], ["Si", 0.4994, 0.8342, 0.0503], ["Si", 0.501, 0.333, 0.0514], ["Si", 0.6665, 0.6663, 0.0509], ["Si", 0.8328, 0.9985, 0.0505], ["Si", 0.6675, 0.1663, 0.0504], ["Si", 0.8337, 0.5011, 0.051], ["Si", 0.9999, 0.8334, 0.051], ["Si", 0.999, 0.3338, 0.0512], ["C", 0.1667, 0.5, 0.0637], ["C", 0.3333, 0.8333, 0.0637], ["C", 0.1667, 1.0, 0.0637], ["C", 0.3333, 0.3333, 0.0637], ["C", 0.5, 0.6667, 0.0637], ["C", 0.5, 0.1667, 0.0637], ["C", 0.6667, 0.5, 0.0637], ["C", 0.8333, 0.8333, 0.0637], ["C", 0.6667, 1.0, 0.0637], ["C", 0.8333, 0.3333, 0.0637], ["C", 0.0, 0.6667, 0.0637], ["C", 0.0, 0.1667, 0.0637], ["Si", 0.1667, 0.5, 0.1021], ["Si", 0.3333, 0.8333, 0.1021], ["Si", 0.1667, 1.0, 0.1021], ["Si", 0.3333, 0.3333, 0.1021], ["Si", 0.5, 0.6667, 0.1021], ["Si", 0.5, 0.1667, 0.1021], ["Si", 0.6667, 0.5, 0.1021], ["Si", 0.8333, 0.8333, 0.1021], ["Si", 0.6667, 1.0, 0.1021], ["Si", 0.8333, 0.3333, 0.1021], ["Si", 0.0, 0.6667, 0.1021], ["Si", 0.0, 0.1667, 0.1021], ["C", 0.1667, 0.6667, 0.1149], ["C", 0.3333, 0.0, 0.1149], ["C", 0.1667, 0.1667, 0.1149], ["C", 0.3333, 0.5, 0.1149], ["C", 0.5, 0.8333, 0.1149], ["C", 0.5, 0.3333, 0.1149], ["C", 0.6667, 0.6667, 0.1149], ["C", 0.8333, 0.0, 0.1149], ["C", 0.6667, 0.1667, 0.1149], ["C", 0.8333, 0.5, 0.1149], ["C", 0.0, 0.8333, 0.1149], ["C", 0.0, 0.3333, 0.1149], ["Si", 0.1667, 0.6667, 0.1532], ["Si", 0.3333, 0.0, 0.1532], ["Si", 0.1667, 0.1667, 0.1532], ["Si", 0.3333, 0.5, 0.1532], ["Si", 0.5, 0.8333, 0.1532], ["Si", 0.5, 0.3333, 0.1532], ["Si", 0.6667, 0.6667, 0.1532], ["Si", 0.8333, 0.0, 0.1532], ["Si", 0.6667, 0.1667, 0.1532], ["Si", 0.8333, 0.5, 0.1532], ["Si", 0.0, 0.8333, 0.1532], ["Si", 0.0, 0.3333, 0.1532], ["C", 1.0, 0.5, 0.1659], ["C", 0.1667, 0.8333, 0.1659], ["C", 0.0, 0.0, 0.1659], ["C", 0.1667, 0.3333, 0.1659], ["C", 0.3333, 0.6667, 0.1659], ["C", 0.3333, 0.1667, 0.1659], ["C", 0.5, 0.5, 0.1659], ["C", 0.6667, 0.8333, 0.1659], ["C", 0.5, 1.0, 0.1659], ["C", 0.6667, 0.3333, 0.1659], ["C", 0.8333, 0.6667, 0.1659], ["C", 0.8333, 0.1667, 0.1659], ["Si", 1.0, 0.5, 0.2043], ["Si", 0.1667, 0.8333, 0.2043], ["Si", 0.0, 0.0, 0.2043], ["Si", 0.1667, 0.3333, 0.2043], ["Si", 0.3333, 0.6667, 0.2043], ["Si", 0.3333, 0.1667, 0.2043], ["Si", 0.5, 0.5, 0.2043], ["Si", 0.6667, 0.8333, 0.2043], ["Si", 0.5, 1.0, 0.2043], ["Si", 0.6667, 0.3333, 0.2043], ["Si", 0.8333, 0.6667, 0.2043], ["Si", 0.8333, 0.1667, 0.2043], ["C", 0.1667, 0.6667, 0.2171], ["C", 0.3333, 0.0, 0.2171], ["C", 0.1667, 0.1667, 0.2171], ["C", 0.3333, 0.5, 0.2171], ["C", 0.5, 0.8333, 0.2171], ["C", 0.5, 0.3333, 0.2171], ["C", 0.6667, 0.6667, 0.2171], ["C", 0.8333, 0.0, 0.2171], ["C", 0.6667, 0.1667, 0.2171], ["C", 0.8333, 0.5, 0.2171], ["C", 0.0, 0.8333, 0.2171], ["C", 0.0, 0.3333, 0.2171], ["H", 0.1667, 0.6667, 0.2388], ["H", 0.3333, 0.0, 0.2388], ["H", 0.1667, 0.1667, 0.2388], ["H", 0.3333, 0.5, 0.2388], ["H", 0.5, 0.8333, 0.2388], ["H", 0.5, 0.3333, 0.2388], ["H", 0.6667, 0.6667, 0.2388], ["H", 0.8333, 0.0, 0.2388], ["H", 0.6667, 0.1667, 0.2388], ["H", 0.8333, 0.5, 0.2388], ["H", 0.0, 0.8333, 0.2388], ["H", 0.0, 0.3333, 0.2388], ["Al", 0.3278, 0.3521, 0.7696], ["O", 0.8159, 0.6766, 0.5892], ["Sr", 0.3184, 0.7225, 0.831], ["O", 0.0129, 0.0061, 0.5874], ["O", 0.6098, 0.8042, 0.9051], ["Al", 0.2247, 0.1851, 0.6671], ["Sr", 0.7627, 0.239, 0.9335], ["O", 0.1766, 0.8536, 0.9665], ["O", 0.5786, 0.8205, 0.8485], ["O", 0.0437, 0.9474, 0.8083], ["O", 0.298, 0.4973, 0.852], ["O", 0.7691, 0.4754, 0.9191], ["Sr", 0.1551, 0.3116, 0.8843], ["O", 0.2569, 0.0285, 0.9191], ["O", 0.4338, 0.3246, 0.8401], ["Sr", 0.5398, 0.5752, 0.8692], ["Sr", 0.8679, 0.2135, 0.7579], ["O", 0.406, 0.9828, 0.8333], ["O", 0.8549, 0.0566, 0.7218], ["O", 0.1633, 0.2865, 0.6854], ["O", 0.7695, 0.2868, 0.8462], ["O", 0.7318, 0.9565, 0.6532], ["Sr", 0.8229, 0.9417, 0.9369], ["Sr", 0.0038, 0.3713, 0.8193], ["O", 0.618, 0.0751, 0.8896], ["Sr", 0.88, 0.5474, 0.6182], ["O", 0.8603, 0.1661, 0.5895], ["Sr", 0.6243, 0.6138, 0.7548], ["O", 0.7551, 0.4683, 0.7623], ["O", 0.6625, 0.5911, 0.71], ["O", 0.5388, 0.7724, 0.6925], ["Al", 0.1857, 0.0098, 0.9517], ["Sr", 0.715, 0.4245, 0.6878], ["Sr", 0.3945, 0.0566, 0.6965], ["O", 0.3418, 0.4653, 0.7972], ["Al", 0.7949, 0.1932, 0.8727], ["O", 0.246, 0.81, 0.782], ["Sr", 0.4224, 0.1219, 0.8683], ["O", 0.1317, 0.228, 0.8309], ["O", 0.0131, 0.4914, 0.5886], ["Al", 0.8243, 0.5212, 0.9525], ["O", 0.4971, 0.0012, 0.5901], ["Al", 0.9293, 0.5289, 0.7472], ["O", 0.3201, 0.1621, 0.9688], ["O", 0.3213, 0.6702, 0.9657], ["Al", 0.31, 0.3784, 0.8288], ["O", 0.8354, 0.6737, 0.9671], ["O", 0.6657, 0.3361, 0.5923], ["Al", 0.6055, 0.2849, 0.7556], ["Al", 0.206, 0.8454, 0.7484], ["Al", 0.6381, 0.9205, 0.8786], ["O", 0.1784, 0.1817, 0.6333], ["Sr", 0.317, 0.0596, 0.7945], ["O", 0.2614, 0.0261, 0.7444], ["Sr", 0.833, 0.8728, 0.837], ["O", 0.8765, 0.0957, 0.8011], ["O", 0.8528, 0.1508, 0.9656], ["O", 0.2918, 0.7993, 0.7232], ["O", 0.3535, 0.4502, 0.7403], ["O", 0.4948, 0.4763, 0.9678], ["Al", 0.5423, 0.8401, 0.6598], ["O", 0.6338, 0.1792, 0.7798], ["Sr", 0.5731, 0.9299, 0.7288], ["Sr", 0.1469, 0.4553, 0.6193], ["Sr", 0.9157, 0.2418, 0.685], ["O", 0.4215, 0.2785, 0.6686], ["Sr", 0.0012, 0.703, 0.801], ["O", 0.5158, 0.0256, 0.9653], ["Sr", 0.6977, 0.1349, 0.6215], ["O", 0.4494, 0.9385, 0.6574], ["O", 0.3196, 0.161, 0.5891], ["O", 0.1383, 0.8076, 0.5895], ["Sr", 0.7936, 0.8262, 0.6897], ["O", 0.4715, 0.3145, 0.7725], ["O", 0.0279, 0.0044, 0.9658], ["O", 0.1557, 0.0122, 0.683], ["O", 0.0149, 0.7215, 0.7449], ["O", 0.4753, 0.6776, 0.6382], ["O", 0.5515, 0.7975, 0.7688], ["Sr", 0.4887, 0.3522, 0.619], ["Sr", 0.4673, 0.6196, 0.9376], ["Sr", 0.4796, 0.3082, 0.9343], ["O", 0.1789, 0.3237, 0.5867], ["Sr", 0.3579, 0.8639, 0.9353], ["O", 0.6495, 0.8141, 0.9669], ["Sr", 0.8923, 0.5287, 0.8731], ["O", 0.9302, 0.3203, 0.8936], ["O", 0.6798, 0.3538, 0.9675], ["Sr", 0.2896, 0.6218, 0.7595], ["Sr", 0.6508, 0.3827, 0.8149], ["O", 0.1517, 0.2016, 0.7736], ["O", 0.493, 0.5246, 0.5894], ["O", 0.845, 0.3552, 0.6517], ["O", 0.6091, 0.2155, 0.7237], ["Al", 0.0483, 0.1111, 0.8023], ["Sr", 0.1129, 0.1156, 0.7257], ["O", 0.3865, 0.4178, 0.9055], ["Sr", 0.4195, 0.5082, 0.6926], ["O", 0.9701, 0.4987, 0.9651], ["Al", 0.4924, 0.6811, 0.6029], ["O", 0.6504, 0.8259, 0.5892], ["Sr", 0.609, 0.981, 0.8053], ["O", 0.0654, 0.6011, 0.8376], ["O", 0.828, 0.0436, 0.8714], ["O", 0.0124, 0.474, 0.7729], ["O", 0.8801, 0.6902, 0.6598], ["Al", 0.1595, 0.1624, 0.5989], ["O", 0.7679, 0.6192, 0.8411], ["Sr", 0.8457, 0.8602, 0.6207], ["Sr", 0.0656, 0.718, 0.6917], ["Sr", 0.3088, 0.9514, 0.6189], ["O", 0.3313, 0.6592, 0.5891], ["O", 0.9341, 0.4611, 0.7151]]}, "definitions": "The barrier for holes is the channel's valence edge less the insulator's, and that for electrons is the insulator's conduction edge less the channel's. By our own rule, the glass's valence edge passes over one filled level for every 20 anions, which in oxides usually puts it 0.2 to 0.7 eV under the highest, and with nitrogen can put it further. Its conduction edge passes over up to as many empty levels that are spread over fewer than ten atoms.", "run_times": ["r²SCAN and HSE06 on the channel's crystal (8 atoms): 8 s on 16 vCPUs (Intel Xeon).", "melt, quench and vibrations of the glass with PET-MAD, 6 runs (114 atoms): 2,126 to 2,203 s each on 4 vCPUs (AMD EPYC).", "r²SCAN relaxation of the glass in the DFT code, 6 runs (114 atoms): 162 to 556 s each on 16 vCPUs (AMD EPYC, Intel Xeon).", "levels of the glass in the DFT code, once with HSE06 and twice with dielectric-dependent PBE0, 6 runs (114 atoms): 250 to 429 s each on 16 vCPUs (AMD EPYC).", "melt and quench of the insulator on the channel with PET-MAD, 10 runs (281 atoms): 863 to 1,657 s each on 16 vCPUs (AMD EPYC, Intel Xeon).", "r²SCAN relaxation of the stack in the DFT code, 10 runs (377 atoms): 230 to 572 s each on 16 vCPUs (AMD EPYC, Intel Xeon)."]}